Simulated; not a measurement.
{"formula": "V4SbS8", "space_group": "F-43m", "property": "Bader charges", "method": {"name": "r²SCAN, with Bader's analysis of the density", "program": "our DFT code", "known_error": "In our tests on over 100 crystals, our DFT code's and VASP's mean charges of an element differed by 0.01 e in the median, and by about 0.3 e at most, in perchlorates, where our DFT code's match a calculation with all the electrons."}, "notes": ["Sites are numbered by element in the order of the structure's list, and are given only where an element's atoms differ by 0.05 e or more.", "A Bader charge is not an oxidation state: in a salt it's usually smaller, and in an alloy it also counts how the atoms share the space.", "Our own script averages the atoms' charges, and gives any maximum of the density on a bond between two like atoms of a non-metal or metalloid to those atoms.", "Electrons between the atoms, as in an electride, count as an atom's unless the density has a maximum there.", "The values leave out spin–orbit coupling.", "The remaining notes are on the crystal's structure and ground state.", "Without a U, r²SCAN can turn an insulating sulfide or selenide with moments into a metal, as r²SCAN did GaV₄S₈ in our tests, though most such metals had no gap in HSE06 either.", "r²SCAN can give a metal moments that are too large, or that the real one lacks, and can choose the wrong order."], "structure": {"cell": {"a": 10.093}, "sites": [["V", "16e", 0.3901, 0.3901, 0.3901], ["Sb", "4a", 0, 0, 0], ["S", "16e", 0.1435, 0.1435, 0.1435], ["S", "16e", 0.6221, 0.6221, 0.6221]], "relaxed_in": "r²SCAN", "starting_structure": "a calculated one from the Alexandria database"}, "values": {"mean_charges_e": {"V": 1.5, "Sb": 1.29, "S": -0.91}, "charges_of_unlike_sites_e": {"S1": -0.88, "S2": -0.94}, "mean_basin_volumes_Å3": {"V": 9.7, "Sb": 23.0, "S": 24.4}}, "ground_state": {"method": "r²SCAN", "program": "our DFT code", "energy_above_hull_meV_per_atom": 67, "magnetic_order": "ferromagnetic"}, "run_times": {"this_property": ["Our DFT code, r²SCAN single point with Bader charges (13 atoms, 7×7×7 k-mesh, spin-polarised): 35 s on 4 vCPUs (AMD EPYC)."]}}